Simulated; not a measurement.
{"formula": "Sc3Co2NiSn3", "space_group": "P-62m", "property": "altermagnetism and spin splitting", "method": {"name": "r²SCAN", "program": "dft", "known_error": "Its classing of a given order agreed with a second analysis for all 137 antiferromagnets in our tests, and r²SCAN overstated the largest splitting by 40% in the one metal that we set against photoemission (Yang et al., arXiv:2405.12575)."}, "notes": ["The remaining notes are on the crystal's structure and ground state.", "r²SCAN puts the magnetic metals Cr, Fe and Co too low in energy beside many of their compounds, so one that has been made can seem unstable, most of all where that element is among its competing phases.", "r²SCAN can give a metal moments that are too large, or that the real one lacks, and can choose the wrong order."], "structure": {"cell": {"a": 7.298, "c": 3.414}, "sites": [["Sc", "3f", 0.3949, 0, 0], ["Co", "2d", "1/3", "2/3", 0.5], ["Ni", "1a", 0, 0, 0], ["Sn", "3g", 0.727, 0, 0.5]], "relaxed_in": "r²SCAN", "starting_structure": "a calculated one from the Open Quantum Materials Database"}, "values": {"is_altermagnet": true, "largest_spin_moment_within_a_sphere_μB": 1.17, "wave_type": "i", "mean_splitting_in_the_top_1_eV_of_filled_states_eV": 0.007, "mean_splitting_in_the_bottom_1_eV_of_empty_states_eV": 0.008, "largest_splitting_in_those_filled_states_eV": 0.069, "largest_spin_polarisation_of_a_current_percent": 0, "is_clearly_below_other_sorts_of_order": false, "best_other_order_less_best_altermagnet_meV_per_magnetic_atom": 1.1}, "ground_state": {"method": "r²SCAN", "program": "dft", "energy_above_hull_meV_per_atom": 20, "magnetic_order": "antiferromagnetic"}, "notes_on_the_results": {"notes": ["In the calculated order, spins are parallel out to 3.41 Å, and opposed in all of the Co–Co pairs at 4.21 Å and in all at 5.42 Å. The real crystal's pattern can be another.", "It is an altermagnet, of i-wave type. No translation or inversion takes one spin's atoms to the other's, but a twofold rotation does. So the two spins' bands are split, with a sign that changes across six surfaces through Γ. Of the orders that were searched, the best that isn't an altermagnet lies within 4 meV per Co of it, which is too close to rank. That compares the best order of each sort on the structure and k-points of the search's rougher runs, and so leaves out what each gains by relaxing. An order that alternates from cell to cell is no altermagnet. For each of the 3 distinct ways to double the cell, the one that is most like this order was also run, with no atom moved from this order's own relaxed structure. The lowest of those, which alternates across the (100) planes, lies within 4 meV per Co of it, which is too close to rank. The energy that is given for the best other order counts the lowest of the doubled cells too.", "The splittings leave out spin–orbit coupling, and are between each band and the same band of the other spin at its k-point. A mean splitting is over a mesh of 1,009 k-points that is skewed to keep off the planes where symmetry allows no splitting. The largest splitting found in the top 1 eV of the filled states is 0.069 eV, between −0.49 and −0.42 eV from the Fermi level, at a point near k = (0.29, 0.17, 0.24). Bands are paired in order of energy, which understates a splitting where they cross. By its symmetry, a current is unpolarised in every direction. Here k is in the reciprocal axes of the conventional cell."]}, "run_times": {"this_property": ["r²SCAN single point with band energies (9 atoms, 735 k-points, bands at 504 k-points, spin-polarised): 49 s on 16 vCPUs (AMD EPYC).", "r²SCAN single point (9 atoms, 432 k-points, spin-polarised): 44 s on 4 vCPUs (AMD EPYC).", "r²SCAN single point, 3 runs (18 atoms, spin-polarised): from 26 s (6×6×6 k-mesh) to 51 s (216 k-points) on 16 vCPUs (AMD EPYC), summing to 2.0 min.", "Together these used 48 vCPU-minutes."]}}